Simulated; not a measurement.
{"subject": "A step of wet etching: the Si–Si bond of Si(OH)–Si at a corner of a ten-atom cage cut from silicon and capped with H, as on a (111) face, attacked in water by HF with H₃O⁺, with 3 further water molecules", "context": "The cluster is a free molecule that stands for one site of silicon, with no lattice to hold it. The etchant is met in acidified HF. Clusters and etchants are crossed systematically, so this needn't be a workable etch, and one step's rate isn't a film's etch rate.", "cluster_smiles": "O[Si:1]12[SiH2][SiH]3[SiH2][SiH]([SiH2][SiH]([SiH2]3)[SiH2:2]1)[SiH2]2", "etchant_smiles": "[FH:3].[OH3+]", "numbered_atoms": "1 is the centre, 2 leaves it, and 3 or an atom like it attacks. Protons on N, O, S and halogens are free to move, so the names are of the starting forms.", "total_charge": 1, "method": {"search": "A learned potential (OrbMol-v2), with a correction for the solvent that we fitted to DFT, searched at random for the complexes, intermediates and saddles, with protons passing directly or by way of the other molecules. It kept only paths on which the named etchant breaks the named bond, though a water may bind the centre too, and which leave the cluster's other bonds whole. So an attack by another of the molecules, on another bond or on a capping group may be faster. Most of that search ran on a quicker network that we taught to copy the potential, which then refined the lowest. All structures are closed shells, so no path by way of radicals, or of the solid's own electrons and holes, was searched.", "structures_and_vibrations": "B3LYP-D4 in PySCF, in a C-PCM continuum of water with SMD's radii (but at least 2 Å for metals), then converged the lowest candidates, followed each saddle downhill to both its ends by relaxations in short steps, and gave the vibrations, by differences of its forces. Its basis is def2-SVP on H to F, and def2-TZVP on heavier atoms without the main groups' f functions, with diffuse functions on N, chalcogens and halogens. Every structure, vibration and energy here is from DFT or beyond. ", "energies": "Final energies are single points by PySCF, in the def2-TZVPD basis with density fitting, in SMD's continuum of water at 25 °C, with SMD18's radii for Br and I and at least 2 Å for each metal. Elements past Kr have def2's scalar-relativistic core potentials, and there is no other relativity, no spin–orbit coupling and no counterpoise correction. The second continuum is C-PCM, with 1.2 times the van der Waals radii (1.32 Å for H, and at least 2.4 Å for metals) and no surface tensions. The values in a vacuum are on the same structures. There most ions with two or more negative charges don't bind their last electrons, which only the basis holds in. CCSD(T) is a composite estimate of its basis limit in a vacuum, with ωB97M-V's solvation energy added: Hartree–Fock in quadruple zeta, MP2's correlation extrapolated from triple and quadruple zeta (both by PySCF), and Psi4's DLPNO-CCSD(T) less its local MP2 in triple zeta, with its normal cut-offs, but for a tight one on pairs and looser ones on triples. The bases are jun-cc-pV(n+d)Z for H, B to F and Al to Cl, cc-pwCVnZ for the d block, and aug-cc-pwCVnZ less its highest diffuse shell for the heavier p block, with core potentials from Cu on. The d block's outer cores and the heavier p block's d shells are correlated, and other cores are frozen. On 14 small reactions of ours, the local approximation was 0.014 eV (0.6% of their mean size) from canonical CCSD(T) on average, and at most 0.04 eV (3%), and bound every complex a little too weakly.", "charges_and_bond_orders": "Charges, Wiberg's bond orders (both in intrinsic atomic orbitals) and frontier levels are ωB97M-V's in SMD. Atoms are numbered by their lines in that point's own structure, and angles are in degrees.", "free_energies": "A free energy adds to each method's energy the zero-point and thermal terms of a rigid rotor and harmonic oscillator, with Grimme's free-rotor entropy for soft modes, at 1 mol/L. Each state is the lowest arrangement that was found for it, with no symmetry number or entropy of conformers, so values are for one bond. Changes of conformer and of hydrogen bonds, the moves of protons away from an intermediate's centre or within the reactants' and products' complexes, and a metal's uptake of water are all taken to be fast.", "barriers_and_rates": "The barrier is the largest rise in free energy along the path, from the separate reactants, their complex, or any intermediate that is reached before that rise's top. B3LYP-D4, with estimated thermal terms, judges which minima off the path are so reached. But where such a minimum seemed deep enough to raise the barrier, and its way in lay within about 30 kJ/mol of that top, ωB97M-V at 25 °C settles it for all methods. Every method's barrier is along the path that is lowest by ωB97M-V, which needn't be its own lowest. Rates are Eyring's, with no tunnelling or recrossing. The continuum is that of pure water at 25 °C at every temperature, which is a rough stand-in for a hot or concentrated bath, and its own entropy is counted in the energy. Bringing molecules together costs a gas's entropy here, so a barrier from the separate reactants probably grows too fast with temperature, by roughly 15 kJ/mol in 100 K, and these rates give no reliable activation energy."}, "known_errors": "These calculations missed their check against measurements, in every method. On 31 measured rates of molecules in water, ωB97M-V's barriers are 13 kJ/mol (17%) off on average, which is over a hundredfold in rate. It orders 49 of 53 clearly different pairs of molecules' rates rightly, but its differences are about as far off as the measured ones are large. Against 19 etch rates of Si, Ge and their compounds, each taken as one site's barrier, it's 27 kJ/mol (30%) off, and orders only 16 of 21 clear pairs rightly, so it doesn't predict selectivities. Its 22 activation energies are 30 kJ/mol (51%) too low on average. No molecule tested an oxidation, fluoride's attack on Si, or any bond of Si or Ge but Si–O, and nothing tested HfO₂, ZrO₂, a low-k film or any III–V compound but AlN. For Si–Si and Si–H bonds, ωB97M-V's barriers are 4 kJ/mol (5%) off on average against five etch rates of silicon, in baths with no oxidant. In our own tests, three new searches in place of the one, with an earlier and less thorough way of following them up, moved 102 barriers by 4 kJ/mol (6%) on average, 13 of them by over 10, and by at most 26. Converging and vibrating the structures again in a triple-zeta basis on every atom moved 21 smaller cases' barriers by 1.2 kJ/mol (1.4%) on average, and by at most 4. The forces leave out the grid's response. Adding it, on a finer grid, moved 34 structures' free energies by 0.3 kJ/mol on average (0.4% of a typical barrier), and by at most 3.", "separate_reactants": {"about": "The zero of every level is the cluster alone at 1 mol/L, and the etchant together with its waters at 1 mol/L, each in the continuum. That leaves out the coming together of HF and H₃O⁺ from a dilute bath, whose free energy is +21 kJ/mol by ωB97M-V at 1 mol/L, from three waters round each.", "cluster": {"centre": "Si2", "centre's_charge": 0.55, "centre's_neighbours": [{"atoms": "Si2–Si10", "group": "SiH₂(Si), which leaves", "length_ang": 2.346, "bond_order": 0.97, "charge": 0.21}, {"atoms": "Si2–O1", "group": "OH", "length_ang": 1.681, "bond_order": 0.74, "charge": -0.9, "hydrogen_bonds_accepted": 0, "angle_from_the_leaving_atom": 106}, {"atoms": "Si2–Si3", "group": "SiH₂(Si)", "length_ang": 2.354, "bond_order": 0.95, "charge": 0.19, "angle_from_the_leaving_atom": 109}, {"atoms": "Si2–Si11", "group": "SiH₂(Si)", "length_ang": 2.354, "bond_order": 0.95, "charge": 0.19, "angle_from_the_leaving_atom": 109}], "highest_filled_eV": -9.051, "lowest_empty_eV": 0.163}, "etchant_with_its_waters": {"molecules": "HF + H₃O⁺ + 3 H₂O", "highest_filled_eV": -12.274, "imaginary_modes_counted_as_real_per_cm": ["30i"]}}, "mechanism": "associative: the centre takes a new group, and the bond breaks afterwards", "lowest_path_found": [{"point": "the reactants' complex", "molecules": "Si₁₀H₁₆O + HF + H₃O⁺ + 3 H₂O", "free_energy_at_25_C_kJ_per_mol": {"ωB97M-V": 20.3, "PBE0-D3(BJ)": 14.9, "r²SCAN-D4": 21.9, "LC-ωPBE-D3(BJ)": 18.2, "ωB97M-V in C-PCM": 26.3}, "energy_without_thermal_terms_by_ωB97M-V_kJ_per_mol": -43.6, "centre": "Si2", "centre's_charge": 0.51, "centre's_neighbours": [{"atoms": "Si2–Si10", "group": "SiH₂(Si), which leaves", "length_ang": 2.353, "bond_order": 0.95, "charge": 0.19}, {"atoms": "Si2–O1", "group": "OH", "length_ang": 1.693, "bond_order": 0.72, "charge": -0.84, "hydrogen_bonds_accepted": 1, "angle_from_the_leaving_atom": 111}, {"atoms": "Si2–Si3", "group": "SiH₂(Si)", "length_ang": 2.347, "bond_order": 0.97, "charge": 0.22, "angle_from_the_leaving_atom": 110}, {"atoms": "Si2–Si11", "group": "SiH₂(Si)", "length_ang": 2.351, "bond_order": 0.96, "charge": 0.21, "angle_from_the_leaving_atom": 109}]}, {"point": "saddle 1", "what": "Between the two ends of its descents, Si2–F12 forms and H34 moves from F12 to O13.", "unstable_mode_per_cm": "158i", "that_mode_mostly_changes": ["Si2–F12", "F12–H34"], "free_energy_at_25_C_kJ_per_mol": {"ωB97M-V": 82.0, "PBE0-D3(BJ)": 89.6, "r²SCAN-D4": 88.6, "LC-ωPBE-D3(BJ)": 88.8, "ωB97M-V in C-PCM": 89.0}, "energy_without_thermal_terms_by_ωB97M-V_kJ_per_mol": 12.6, "centre": "Si2", "centre's_charge": 0.57, "centre's_neighbours": [{"atoms": "Si2–Si10", "group": "SiH₂(Si), which leaves", "length_ang": 2.344, "bond_order": 0.96, "charge": 0.22}, {"atoms": "Si2–O1", "group": "OH₂", "length_ang": 1.778, "bond_order": 0.57, "charge": -0.68, "hydrogen_bonds_accepted": 0, "angle_from_the_leaving_atom": 116}, {"atoms": "Si2–Si3", "group": "SiH₂(Si)", "length_ang": 2.34, "bond_order": 0.97, "charge": 0.25, "angle_from_the_leaving_atom": 124}, {"atoms": "Si2–Si11", "group": "SiH₂(Si)", "length_ang": 2.405, "bond_order": 0.89, "charge": 0.12, "angle_from_the_leaving_atom": 100}, {"atoms": "Si2–F12", "group": "F", "length_ang": 2.187, "bond_order": 0.17, "charge": -0.64, "hydrogen_bonds_accepted": 1, "angle_from_the_leaving_atom": 83}], "other_changing_bonds": [{"atoms": "F12–H34", "length_ang": 1.308, "bond_order": 0.27}, {"atoms": "O13–H34", "length_ang": 1.084, "bond_order": 0.56}]}, {"point": "intermediate 1", "what": "an adduct", "molecules": "Si₁₀H₁₇OF + H₃O⁺ + 3 H₂O", "free_energy_at_25_C_kJ_per_mol": {"ωB97M-V": 71.9, "PBE0-D3(BJ)": 80.3, "r²SCAN-D4": 78.8, "LC-ωPBE-D3(BJ)": 82.8, "ωB97M-V in C-PCM": 82.1}, "energy_without_thermal_terms_by_ωB97M-V_kJ_per_mol": -0.7, "centre": "Si2", "centre's_charge": 0.69, "centre's_neighbours": [{"atoms": "Si2–Si10", "group": "SiH₂(Si), which leaves", "length_ang": 2.355, "bond_order": 0.94, "charge": 0.18}, {"atoms": "Si2–O1", "group": "OH₂", "length_ang": 1.829, "bond_order": 0.52, "charge": -0.68, "hydrogen_bonds_accepted": 0, "angle_from_the_leaving_atom": 118}, {"atoms": "Si2–Si3", "group": "SiH₂(Si)", "length_ang": 2.352, "bond_order": 0.95, "charge": 0.21, "angle_from_the_leaving_atom": 124}, {"atoms": "Si2–Si11", "group": "SiH₂(Si)", "length_ang": 2.459, "bond_order": 0.82, "charge": 0.07, "angle_from_the_leaving_atom": 96}, {"atoms": "Si2–F12", "group": "F", "length_ang": 1.84, "bond_order": 0.34, "charge": -0.62, "hydrogen_bonds_accepted": 1, "angle_from_the_leaving_atom": 90}]}, {"point": "saddle 2", "what": "Between the two ends of its descents, Si2–Si10 breaks, H33 moves from O14 to Si10, H35 moves from O1 to O13 and H41 moves from O16 to O14.", "unstable_mode_per_cm": "653i", "that_mode_mostly_changes": ["O14–H41", "O16–H41"], "free_energy_at_25_C_kJ_per_mol": {"ωB97M-V": 109.9, "PBE0-D3(BJ)": 115.8, "r²SCAN-D4": 108.5, "LC-ωPBE-D3(BJ)": 131.6, "ωB97M-V in C-PCM": 126.9}, "energy_without_thermal_terms_by_ωB97M-V_kJ_per_mol": 58.4, "centre": "Si2", "centre's_charge": 1.13, "centre's_neighbours": [{"atoms": "Si2–Si10", "group": "SiH₂(Si), which leaves", "length_ang": 4.413, "bond_order": 0, "charge": -0.27}, {"atoms": "Si2–O1", "group": "OH", "length_ang": 1.678, "bond_order": 0.7, "charge": -0.85, "hydrogen_bonds_accepted": 1, "angle_from_the_leaving_atom": 91}, {"atoms": "Si2–Si3", "group": "SiH₂(Si)", "length_ang": 2.359, "bond_order": 0.93, "charge": 0.15, "angle_from_the_leaving_atom": 71}, {"atoms": "Si2–Si11", "group": "SiH₂(Si)", "length_ang": 2.356, "bond_order": 0.93, "charge": 0.17, "angle_from_the_leaving_atom": 69}, {"atoms": "Si2–F12", "group": "F", "length_ang": 1.638, "bond_order": 0.61, "charge": -0.59, "hydrogen_bonds_accepted": 0, "angle_from_the_leaving_atom": 167}], "other_changing_bonds": [{"atoms": "O1–H35", "length_ang": 1.511, "bond_order": 0.19}, {"atoms": "Si10–H33", "length_ang": 2.083, "bond_order": 0.29}, {"atoms": "O13–H35", "length_ang": 1.034, "bond_order": 0.63}, {"atoms": "O14–H33", "length_ang": 1.074, "bond_order": 0.59}, {"atoms": "O14–H41", "length_ang": 1.22, "bond_order": 0.41}, {"atoms": "O16–H41", "length_ang": 1.198, "bond_order": 0.43}]}, {"point": "the products' complex", "molecules": "Si₁₀H₁₇OF + H₃O⁺ + 3 H₂O", "free_energy_at_25_C_kJ_per_mol": {"ωB97M-V": -70.5, "PBE0-D3(BJ)": -45.7, "r²SCAN-D4": -55.4, "LC-ωPBE-D3(BJ)": -55.3, "ωB97M-V in C-PCM": -66.4}, "energy_without_thermal_terms_by_ωB97M-V_kJ_per_mol": -128.7, "centre": "Si2", "centre's_charge": 1.12, "centre's_neighbours": [{"atoms": "Si2–Si10", "group": "SiH₃(Si), which leaves", "length_ang": 4.335, "bond_order": 0, "charge": 0.4}, {"atoms": "Si2–O1", "group": "OH", "length_ang": 1.65, "bond_order": 0.79, "charge": -0.87, "hydrogen_bonds_accepted": 1}, {"atoms": "Si2–Si3", "group": "SiH₂(Si)", "length_ang": 2.365, "bond_order": 0.93, "charge": 0.15}, {"atoms": "Si2–Si11", "group": "SiH₂(Si)", "length_ang": 2.361, "bond_order": 0.94, "charge": 0.17}, {"atoms": "Si2–F12", "group": "F", "length_ang": 1.645, "bond_order": 0.59, "charge": -0.59, "hydrogen_bonds_accepted": 0}]}], "barrier": {"at_25_C_kJ_per_mol": {"ωB97M-V": 109.9, "PBE0-D3(BJ)": 115.8, "r²SCAN-D4": 108.5, "LC-ωPBE-D3(BJ)": 131.6, "ωB97M-V in C-PCM": 126.9}, "range_over_the_methods_kJ_per_mol": 23.1, "that_range_as_percent_of_ωB97M-V's_barrier": 21, "by_ωB97M-V_it_runs": "from the separate reactants to saddle 2", "its_parts_by_ωB97M-V_kJ_per_mol": {"energy_in_a_vacuum": 141.3, "the_continuum": -82.9, "zero_point_energy": -1.9, "thermal_enthalpy": 1.4, "minus_T_times_entropy": 52.0}, "the_same_rise_by_the_structures'_B3LYP-D4_kJ_per_mol": 126.9}, "rates": [{"celsius": 25, "barrier_by_ωB97M-V_kJ_per_mol": 109.9, "log10_of_the_rate_per_second_with_1_mol_per_L_of_etchant_with_its_parts_together": {"ωB97M-V": -6.5, "PBE0-D3(BJ)": -7.5, "r²SCAN-D4": -6.2, "LC-ωPBE-D3(BJ)": -10.3, "ωB97M-V in C-PCM": -9.4}}, {"celsius": 80, "barrier_by_ωB97M-V_kJ_per_mol": 120.5, "log10_of_the_rate_per_second_with_1_mol_per_L_of_etchant_with_its_parts_together": {"ωB97M-V": -5.0, "PBE0-D3(BJ)": -5.8, "r²SCAN-D4": -4.8, "LC-ωPBE-D3(BJ)": -8.2, "ωB97M-V in C-PCM": -7.5}}], "another_path": {"mechanism": "associative: the centre takes a new group, and the bond breaks afterwards", "points": ["the reactants' complex", {"point": "saddle 3", "what": "Between the two ends of its descents, Si2–F12 forms, H35 moves from O16 to O13 and H38 moves from O15 to O14.", "unstable_mode_per_cm": "288i", "that_mode_mostly_changes": ["O15–H38", "O14–H38"], "free_energy_at_25_C_kJ_per_mol": {"ωB97M-V": 79.9, "PBE0-D3(BJ)": 82.0, "r²SCAN-D4": 75.4, "LC-ωPBE-D3(BJ)": 86.9, "ωB97M-V in C-PCM": 97.1}, "energy_without_thermal_terms_by_ωB97M-V_kJ_per_mol": 14.2, "centre": "Si2", "centre's_charge": 0.67, "centre's_neighbours": [{"atoms": "Si2–Si10", "group": "SiH₂(Si), which leaves", "length_ang": 2.352, "bond_order": 0.94, "charge": 0.2}, {"atoms": "Si2–O1", "group": "OH", "length_ang": 1.752, "bond_order": 0.63, "charge": -0.79, "hydrogen_bonds_accepted": 2, "angle_from_the_leaving_atom": 117}, {"atoms": "Si2–Si3", "group": "SiH₂(Si)", "length_ang": 2.454, "bond_order": 0.83, "charge": 0.05, "angle_from_the_leaving_atom": 96}, {"atoms": "Si2–Si11", "group": "SiH₂(Si)", "length_ang": 2.351, "bond_order": 0.94, "charge": 0.2, "angle_from_the_leaving_atom": 123}, {"atoms": "Si2–F12", "group": "F", "length_ang": 1.992, "bond_order": 0.25, "charge": -0.62, "hydrogen_bonds_accepted": 2, "angle_from_the_leaving_atom": 86}], "other_changing_bonds": [{"atoms": "O13–H35", "length_ang": 1.095, "bond_order": 0.54}, {"atoms": "O14–H38", "length_ang": 1.165, "bond_order": 0.46}, {"atoms": "O15–H38", "length_ang": 1.257, "bond_order": 0.37}, {"atoms": "O16–H35", "length_ang": 1.365, "bond_order": 0.29}]}, {"point": "intermediate 2", "what": "an adduct", "molecules": "Si₁₀H₁₆OF⁻ + 2 H₃O⁺ + 2 H₂O", "free_energy_at_25_C_kJ_per_mol": {"ωB97M-V": 75.2, "PBE0-D3(BJ)": 82.3, "r²SCAN-D4": 79.4, "LC-ωPBE-D3(BJ)": 87.2, "ωB97M-V in C-PCM": 94.9}, "energy_without_thermal_terms_by_ωB97M-V_kJ_per_mol": -0.9, "centre": "Si2", "centre's_charge": 0.74, "centre's_neighbours": [{"atoms": "Si2–Si10", "group": "SiH₂(Si), which leaves", "length_ang": 2.471, "bond_order": 0.8, "charge": 0.03}, {"atoms": "Si2–O1", "group": "OH", "length_ang": 1.733, "bond_order": 0.64, "charge": -0.81, "hydrogen_bonds_accepted": 1, "angle_from_the_leaving_atom": 93}, {"atoms": "Si2–Si3", "group": "SiH₂(Si)", "length_ang": 2.354, "bond_order": 0.93, "charge": 0.19, "angle_from_the_leaving_atom": 95}, {"atoms": "Si2–Si11", "group": "SiH₂(Si)", "length_ang": 2.354, "bond_order": 0.94, "charge": 0.17, "angle_from_the_leaving_atom": 94}, {"atoms": "Si2–F12", "group": "F", "length_ang": 1.921, "bond_order": 0.28, "charge": -0.62, "hydrogen_bonds_accepted": 1, "angle_from_the_leaving_atom": 176}]}, {"point": "saddle 4", "what": "Between the two ends of its descents, Si2–Si10 breaks, H33 moves from O14 to Si10 and H41 moves from O16 to O14.", "unstable_mode_per_cm": "634i", "that_mode_mostly_changes": ["O16–H41", "O14–H41"], "free_energy_at_25_C_kJ_per_mol": {"ωB97M-V": 112.3, "PBE0-D3(BJ)": 118.2, "r²SCAN-D4": 111.3, "LC-ωPBE-D3(BJ)": 133.1, "ωB97M-V in C-PCM": 131.1}, "energy_without_thermal_terms_by_ωB97M-V_kJ_per_mol": 57.2, "centre": "Si2", "centre's_charge": 1.12, "centre's_neighbours": [{"atoms": "Si2–Si10", "group": "SiH₂(Si), which leaves", "length_ang": 4.205, "bond_order": 0, "charge": -0.28}, {"atoms": "Si2–O1", "group": "OH", "length_ang": 1.678, "bond_order": 0.71, "charge": -0.84, "hydrogen_bonds_accepted": 1, "angle_from_the_leaving_atom": 88}, {"atoms": "Si2–Si3", "group": "SiH₂(Si)", "length_ang": 2.355, "bond_order": 0.93, "charge": 0.15, "angle_from_the_leaving_atom": 70}, {"atoms": "Si2–Si11", "group": "SiH₂(Si)", "length_ang": 2.36, "bond_order": 0.94, "charge": 0.17, "angle_from_the_leaving_atom": 74}, {"atoms": "Si2–F12", "group": "F", "length_ang": 1.641, "bond_order": 0.6, "charge": -0.59, "hydrogen_bonds_accepted": 0, "angle_from_the_leaving_atom": 169}], "other_changing_bonds": [{"atoms": "Si10–H33", "length_ang": 2.079, "bond_order": 0.29}, {"atoms": "O14–H33", "length_ang": 1.073, "bond_order": 0.59}, {"atoms": "O14–H41", "length_ang": 1.19, "bond_order": 0.44}, {"atoms": "O16–H41", "length_ang": 1.228, "bond_order": 0.4}]}, "the products' complex"], "barrier_at_25_C_kJ_per_mol": {"ωB97M-V": 112.3, "PBE0-D3(BJ)": 118.2, "r²SCAN-D4": 111.3, "LC-ωPBE-D3(BJ)": 133.1, "ωB97M-V in C-PCM": 131.1}}, "net_reaction": {"about": "That bond's reaction with the neutral reagent, between separate molecules in the continuum with no explicit water, each at 1 mol/L but for water, which is pure. Against eight measured equilibria, ωB97M-V's net reactions are 28 kJ/mol (109%) too favourable for the four in which HF replaces a borate's OH, and 6 (47%) off on average for the rest. Against the NBS tables (Wagman et al., J. Phys. Chem. Ref. Data 11, Suppl. 2, 1982), ωB97M-V in SMD hydrates a lone HF 14 kJ/mol (43%) too weakly, and a water 4 kJ/mol (16%) too strongly, which by itself makes the side with HF too high.", "smiles": "F + O[Si]12[SiH2][SiH]3[SiH2][SiH]([SiH2][SiH]([SiH2]3)[SiH2]1)[SiH2]2 >> O[Si]1(F)[SiH2][SiH]2[SiH2][SiH]([SiH3])[SiH2][SiH]([SiH2]2)[SiH2]1", "free_energy_at_25_C_kJ_per_mol": {"ωB97M-V": -91.9, "PBE0-D3(BJ)": -67.5, "r²SCAN-D4": -83.9, "LC-ωPBE-D3(BJ)": -76.0, "CCSD(T)": -79.9, "ωB97M-V in C-PCM": -90.2}, "energy_without_thermal_terms_by_ωB97M-V_kJ_per_mol": -122.4}, "other_saddles_or_held_points": {"about": "These are the structures' own B3LYP-D4 energies, with no thermal terms, above the reactants' complex. None is on the paths above.", "list": [{"between": ["intermediate 2", "an intermediate with the bond broken and a new group on the centre"], "is_a_saddle": false, "energy_kJ_per_mol": 107.0, "changing_bonds_ang": ["Si–Si 3.82"]}, {"between": ["the reactants' complex", "an intermediate with the bond broken and a new group on the centre"], "is_a_saddle": false, "energy_kJ_per_mol": 118.5, "changing_bonds_ang": ["Si–Si 3.82"]}, {"between": ["intermediate 1", "an intermediate with the bond broken and a new group on the centre"], "is_a_saddle": false, "energy_kJ_per_mol": 123.5, "changing_bonds_ang": ["Si–Si 4.22"]}]}, "starts_in_the_search": 8078, "series": ["A bond at a corner of a ten-atom cage cut from silicon and capped with H, as on a (111) face, in which what changes is the centre's groups", "Si–Si bonds of a centre with OH in cages cut from silicon, in which what changes is the site", "M(OH)–M′ in a ten-atom cage, as on a (111) face, in which what changes is the elements", "Si(OH)–Si at a corner of a ten-atom cage cut from silicon and capped with H, as on a (111) face with each etchant"], "structures_ang": {"the separate cluster": ["O -0.204 -1.137 -3.693", "Si -0.153 -0.662 -2.081", "Si -1.852 0.890 -1.586", "Si -1.662 1.619 0.638", "Si -1.861 -0.221 2.080", "Si -0.174 -1.782 1.607", "Si 1.921 -0.771 1.915", "Si 2.133 1.068 0.473", "Si 0.438 2.621 0.945", "Si 1.940 0.347 -1.755", "Si -0.368 -2.497 -0.622", "H -1.012 -1.572 -4.009", "H -1.753 2.056 -2.509", "H -3.186 0.258 -1.796", "H -2.740 2.609 0.932", "H -3.199 -0.854 1.909", "H -1.745 0.231 3.494", "H -0.305 -2.957 2.518", "H 2.060 -0.318 3.327", "H 3.004 -1.756 1.640", "H 3.468 1.706 0.664", "H 0.571 3.803 0.047", "H 0.571 3.095 2.350", "H 3.023 -0.627 -2.067", "H 2.088 1.509 -2.676", "H 0.688 -3.506 -0.920", "H -1.691 -3.151 -0.827"], "the reactants' complex": ["O 1.509 -0.759 1.591", "Si 0.508 -0.653 0.230", "Si -1.153 -2.298 0.437", "Si -2.582 -2.197 -1.424", "Si -1.340 -2.582 -3.379", "Si 0.328 -0.944 -3.595", "Si -0.675 1.176 -3.710", "Si -1.919 1.572 -1.759", "Si -3.577 -0.074 -1.533", "Si -0.487 1.475 0.099", "Si 1.751 -1.036 -1.728", "F 1.551 2.474 3.930", "O 0.688 0.058 3.883", "O 3.911 0.430 1.317", "O 2.906 2.842 2.017", "O -1.867 0.079 3.834", "H 2.421 -0.372 1.502", "H -1.935 -2.084 1.687", "H -0.514 -3.641 0.521", "H -3.638 -3.242 -1.284", "H -2.241 -2.538 -4.563", "H -0.717 -3.934 -3.323", "H 1.125 -1.193 -4.831", "H 0.373 2.223 -3.860", "H -1.567 1.243 -4.901", "H -2.553 2.921 -1.829", "H -4.369 0.176 -0.296", "H -4.508 -0.016 -2.695", "H -1.253 1.756 1.346", "H 0.575 2.515 -0.024", "H 2.409 -2.370 -1.650", "H 2.820 -0.004 -1.844", "H 4.623 0.110 1.896", "H 1.006 1.011 3.938", "H -0.343 0.066 3.861", "H 1.015 -0.306 2.982", "H 4.271 0.378 0.415", "H 3.304 1.978 1.727", "H 2.363 3.149 1.271", "H 2.149 2.644 3.062", "H -2.166 0.737 3.184", "H -2.199 -0.770 3.496"], "saddle 1": ["O 2.141 -0.484 0.328", "Si 0.556 0.209 -0.082", "Si 0.655 2.196 -1.314", "Si -1.492 2.671 -2.150", "Si -1.948 1.148 -3.875", "Si -1.871 -1.020 -2.985", "Si -3.652 -1.190 -1.469", "Si -3.242 0.270 0.321", "Si -3.100 2.483 -0.449", "Si -1.220 -0.382 1.331", "Si 0.176 -1.351 -1.873", "F 1.092 1.525 1.581", "O 2.234 0.592 3.458", "O 1.513 -1.861 3.719", "O 4.170 0.568 1.568", "O 2.160 -2.888 1.186", "H 2.894 0.016 0.795", "H 1.176 3.362 -0.556", "H 1.562 1.963 -2.475", "H -1.496 4.065 -2.682", "H -0.933 1.312 -4.953", "H -3.289 1.417 -4.466", "H -2.041 -2.022 -4.078", "H -3.770 -2.580 -0.948", "H -4.935 -0.844 -2.143", "H -4.339 0.167 1.328", "H -4.426 2.913 -0.974", "H -2.745 3.388 0.681", "H -1.130 0.180 2.703", "H -1.227 -1.869 1.450", "H 1.260 -1.267 -2.898", "H 0.189 -2.759 -1.371", "H 1.919 -0.379 3.578", "H 1.657 1.026 2.649", "H 1.671 -2.313 2.860", "H 3.136 0.539 3.056", "H 0.566 -1.969 3.902", "H 2.184 -1.470 0.616", "H 4.949 -0.006 1.484", "H 4.462 1.452 1.290", "H 1.520 -3.461 0.730", "H 3.014 -3.349 1.128"], "intermediate 1": ["O 2.209 -0.446 0.279", "Si 0.611 0.407 0.023", "Si 0.578 2.295 -1.379", "Si -1.586 2.680 -2.218", "Si -2.014 1.110 -3.904", "Si -1.829 -1.021 -2.946", "Si -3.621 -1.226 -1.449", "Si -3.258 0.282 0.309", "Si -3.181 2.482 -0.506", "Si -1.218 -0.281 1.336", "Si 0.219 -1.200 -1.797", "F 1.197 1.475 1.403", "O 2.301 0.507 3.481", "O 1.536 -1.871 3.683", "O 4.273 0.405 1.726", "O 2.081 -2.875 1.152", "H 2.964 -0.030 0.798", "H 1.058 3.536 -0.708", "H 1.480 2.049 -2.542", "H -1.640 4.064 -2.776", "H -1.020 1.287 -5.001", "H -3.370 1.317 -4.486", "H -1.945 -2.063 -4.011", "H -3.696 -2.608 -0.896", "H -4.914 -0.941 -2.132", "H -4.353 0.171 1.317", "H -4.522 2.867 -1.029", "H -2.847 3.418 0.605", "H -1.196 0.282 2.716", "H -1.173 -1.767 1.472", "H 1.282 -1.109 -2.849", "H 0.283 -2.618 -1.314", "H 1.952 -0.485 3.582", "H 1.745 0.939 2.759", "H 1.667 -2.305 2.807", "H 3.197 0.446 3.040", "H 0.588 -1.948 3.879", "H 2.181 -1.431 0.541", "H 4.994 -0.247 1.732", "H 4.686 1.255 1.499", "H 1.399 -3.415 0.719", "H 2.903 -3.389 1.085"], "saddle 2": ["O 1.928 -0.039 -2.010", "Si 0.285 0.239 -1.819", "Si -0.682 -1.401 -0.426", "Si -2.860 -0.803 0.233", "Si -3.653 0.927 -1.144", "Si -2.383 2.873 -0.805", "Si -2.401 3.445 1.469", "Si -1.447 1.761 2.797", "Si -2.813 -0.123 2.478", "Si 0.862 1.387 2.402", "Si -0.159 2.530 -1.496", "F -0.271 -0.104 -3.321", "O 2.845 -2.196 -2.994", "O 2.956 0.009 0.495", "O 2.388 -3.833 -1.083", "O 3.108 -2.339 1.050", "H 2.459 0.054 -1.177", "H 0.190 -1.648 0.749", "H -0.709 -2.648 -1.244", "H -3.738 -1.999 0.071", "H -3.586 0.510 -2.574", "H -5.080 1.208 -0.821", "H -2.954 3.978 -1.630", "H -1.656 4.729 1.625", "H -3.813 3.715 1.870", "H -1.747 2.198 4.202", "H -4.215 0.146 2.915", "H -2.327 -1.280 3.286", "H 1.115 0.715 3.745", "H 1.310 2.790 2.779", "H 0.808 3.096 -0.522", "H 0.076 3.180 -2.818", "H 2.180 0.480 1.069", "H 2.368 -2.446 -3.807", "H 2.463 -1.298 -2.652", "H 2.649 -2.904 -2.271", "H 3.787 0.467 0.714", "H 2.807 -2.897 0.280", "H 2.914 -4.649 -1.131", "H 1.458 -4.121 -1.059", "H 3.032 -1.173 0.786", "H 2.505 -2.535 1.788"], "the products' complex": ["O -2.285 0.644 -1.454", "Si -1.502 -0.791 -1.229", "Si -1.400 -1.396 1.055", "Si 0.295 -2.974 1.488", "Si 1.033 -3.977 -0.503", "Si 2.023 -2.370 -1.900", "Si 3.801 -1.313 -0.789", "Si 3.092 -0.300 1.207", "Si 2.088 -1.920 2.578", "Si 1.615 1.467 0.764", "Si 0.430 -0.778 -2.586", "F -2.441 -1.971 -1.886", "O -4.069 1.398 0.398", "O -1.024 2.995 -2.035", "O -2.145 2.721 1.839", "O -0.879 4.116 0.195", "H -1.473 2.126 -1.882", "H -2.726 -1.983 1.398", "H -1.200 -0.190 1.900", "H -0.264 -4.022 2.390", "H -0.119 -4.609 -1.203", "H 2.024 -5.042 -0.186", "H 2.557 -3.041 -3.121", "H 4.847 -2.326 -0.471", "H 4.408 -0.294 -1.691", "H 4.280 0.263 1.913", "H 1.598 -1.290 3.835", "H 3.111 -2.940 2.943", "H 2.261 2.499 -0.088", "H 1.149 2.098 2.026", "H -0.029 -1.104 -3.966", "H 1.022 0.586 -2.606", "H 0.424 0.959 0.042", "H -2.992 0.915 -0.807", "H -4.510 0.659 0.851", "H -4.787 1.970 0.081", "H -0.137 2.772 -2.362", "H -1.417 3.527 0.890", "H -2.860 2.224 1.369", "H -1.565 2.042 2.220", "H -0.931 3.659 -0.758", "H -1.304 4.990 0.141"], "saddle 3": ["O -0.475 1.994 1.152", "Si -0.062 0.499 0.336", "Si 2.289 1.135 0.035", "Si 3.673 -0.408 -1.079", "Si 3.674 -2.450 0.071", "Si 1.442 -3.080 0.411", "Si 0.366 -3.375 -1.654", "Si 0.561 -1.443 -2.972", "Si 2.817 -0.854 -3.214", "Si -0.560 0.359 -1.958", "Si 0.384 -1.391 1.662", "F -1.990 0.109 0.646", "O -2.408 3.479 0.213", "O -1.646 1.925 3.555", "O -3.064 0.055 2.992", "O -3.921 1.616 -0.281", "H -1.615 2.953 0.568", "H 2.957 1.410 1.349", "H 2.416 2.422 -0.725", "H 5.071 0.107 -1.194", "H 4.406 -3.490 -0.706", "H 4.352 -2.313 1.392", "H 1.381 -4.358 1.181", "H -1.075 -3.688 -1.431", "H 0.969 -4.535 -2.371", "H -0.049 -1.700 -4.311", "H 2.916 0.351 -4.087", "H 3.585 -1.950 -3.870", "H -2.015 0.237 -2.255", "H -0.089 1.612 -2.620", "H 1.317 -0.992 2.757", "H -0.822 -1.973 2.314", "H -4.090 1.488 -1.229", "H -2.115 3.946 -0.590", "H -3.140 2.716 -0.071", "H -2.141 2.749 3.707", "H -1.166 2.028 2.680", "H -2.392 1.051 3.360", "H -4.006 0.289 2.940", "H -2.740 -0.046 2.052", "H -3.270 0.912 -0.020", "H 0.275 2.601 1.263"], "intermediate 2": ["O -2.250 0.442 -0.414", "Si -0.743 -0.259 0.075", "Si -0.621 -2.600 0.290", "Si 1.265 -3.280 1.522", "Si 3.174 -2.104 0.831", "Si 2.944 0.185 1.292", "Si 2.469 0.504 3.566", "Si 0.434 -0.563 4.024", "Si 0.836 -2.860 3.787", "Si -1.190 0.146 2.472", "Si 1.182 1.096 0.028", "F -0.518 -0.521 -1.814", "O -0.192 0.893 -3.797", "O -2.715 0.819 -4.569", "O -0.454 3.335 -2.818", "O -2.731 2.100 -2.244", "H -2.864 0.665 0.302", "H -1.823 -3.077 1.038", "H -0.616 -3.329 -1.012", "H 1.487 -4.741 1.306", "H 3.386 -2.302 -0.632", "H 4.376 -2.640 1.531", "H 4.212 0.887 0.931", "H 3.563 -0.047 4.416", "H 2.377 1.965 3.845", "H 0.019 -0.269 5.429", "H 1.987 -3.283 4.636", "H -0.351 -3.654 4.214", "H -1.395 1.604 2.762", "H -2.472 -0.496 2.917", "H 1.692 1.361 -1.348", "H 0.851 2.429 0.617", "H -3.124 -0.061 -4.614", "H -1.085 0.825 -4.255", "H -0.287 0.304 -2.949", "H -0.137 1.844 -3.471", "H -3.027 1.299 -5.355", "H -2.856 1.606 -3.111", "H -0.512 4.075 -3.445", "H 0.133 3.636 -2.104", "H -2.510 1.396 -1.503", "H -1.912 2.668 -2.375"], "saddle 4": ["O 1.662 -0.296 -2.231", "Si 0.062 0.173 -2.043", "Si -1.161 -1.480 -0.894", "Si -3.248 -0.672 -0.168", "Si -3.754 1.360 -1.229", "Si -2.199 3.006 -0.605", "Si -2.060 3.193 1.730", "Si -1.421 1.160 2.710", "Si -3.130 -0.348 2.150", "Si 0.765 0.476 2.092", "Si -0.095 2.467 -1.509", "F -0.504 0.063 -3.579", "O 2.359 -2.738 -2.369", "O 3.055 0.532 -0.053", "O 2.485 -3.321 0.116", "O 4.323 -1.409 0.625", "H 2.300 0.075 -1.572", "H -0.365 -2.005 0.246", "H -1.348 -2.593 -1.869", "H -4.288 -1.684 -0.514", "H -3.741 1.186 -2.710", "H -5.124 1.793 -0.837", "H -2.614 4.312 -1.199", "H -1.078 4.275 2.036", "H -3.385 3.659 2.236", "H -1.587 1.371 4.186", "H -4.456 0.137 2.633", "H -2.895 -1.676 2.790", "H 0.727 -0.898 2.738", "H 1.457 1.228 3.219", "H 1.022 2.887 -0.627", "H 0.067 3.164 -2.819", "H 2.194 0.586 0.586", "H 1.681 -3.260 -2.838", "H 2.065 -1.745 -2.373", "H 2.378 -3.042 -1.384", "H 3.542 1.371 0.033", "H 3.689 -2.170 0.524", "H 2.706 -4.244 0.328", "H 1.644 -3.137 0.570", "H 3.713 -0.391 0.306", "H 4.559 -1.365 1.567"]}, "run_times": ["search by a learned potential (OrbMol-v2) plus a model of solvation (42 atoms): 1,393 s on 32 vCPUs (AMD EPYC).", "convergence of saddles, with the descents to their ends, by B3LYP-D4 in C-PCM water, in PySCF, 9 runs (42 atoms): 1,635 to 5,988 s each on 32 vCPUs (AMD EPYC, Intel Xeon).", "relaxation of the lowest candidates by B3LYP-D4 in C-PCM water, in PySCF, 6 runs (42 atoms): 373 to 4,757 s each on 32 vCPUs (AMD EPYC).", "vibrations by B3LYP-D4 in C-PCM water, in PySCF, 26 runs (27 to 42 atoms): 783 to 2,513 s each on 32 vCPUs (AMD EPYC, Intel Xeon).", "def2-TZVPD single points in PySCF, in four functionals in SMD water, and in ωB97M-V also in C-PCM and a vacuum, 12 runs (42 atoms): 927 to 1,799 s each on 16 vCPUs (AMD EPYC, Intel Xeon).", "search by a learned potential (OrbMol-v2) plus a model of solvation, 3 runs (15 to 29 atoms): 60 to 392 s each on 16 vCPUs (AMD EPYC).", "relaxation of the lowest candidates by B3LYP-D4 in C-PCM water, in PySCF, 2 runs (27 to 29 atoms): 78 to 715 s each on 16 vCPUs (AMD EPYC).", "relaxation of the lowest candidates by B3LYP-D4 in C-PCM water, in PySCF, 2 runs (2 to 15 atoms): 12 to 165 s each on 4 vCPUs (AMD EPYC, Intel Xeon).", "vibrations by B3LYP-D4 in C-PCM water, in PySCF, 2 runs (2 to 15 atoms): 7 to 311 s each on 4 vCPUs (AMD EPYC).", "search by a learned potential (OrbMol-v2) plus a model of solvation (2 atoms): 11 s on 4 vCPUs (AMD EPYC).", "def2-TZVPD single points in PySCF, in four functionals in SMD water, and in ωB97M-V also in C-PCM and a vacuum, 2 runs (27 to 29 atoms): 598 to 718 s each on 8 vCPUs (AMD EPYC).", "def2-TZVPD single points in PySCF, in four functionals in SMD water, and in ωB97M-V also in C-PCM and a vacuum, 2 runs (2 to 15 atoms): 11 to 170 s each on 4 vCPUs (AMD EPYC)."]}